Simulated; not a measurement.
{"step": "CH3CC* → CH2CC* + H*", "face": "Ru(10-15)", "about": "Part of a network of reactions for the thermal atomic layer deposition of Ru on itself. The slab was cut from the crystal at rev-vdW-DF2's lattice (a = 2.711, c = 4.276 Å), and is 7.2 Å thick, with its lowest 50% of atoms held. It has narrow (0001) terraces, between steps of both close-packed sorts. In rev-vdW-DF2's tests of this slab with Cl, CO and an adatom, a finer k-mesh than the energies' moved an energy of adsorption by up to 0.01 eV (0.6%), a wider cell (where the site was the same) by 0.01 eV (0.6%), and more held layers by 0.13 eV (7.0%), where the percentages are of those energies' mean size.", "method": "Plane-wave PAW DFT in our DFT code. rev-vdW-DF2 made the structures and vibrations, from starts that learned potentials proposed, and r²SCAN+rVV10, optB88-vdW and RPBE are single points on those structures. optB88-vdW is close kin to rev-vdW-DF2, so their agreement shows little, and RPBE has no dispersion, so it binds large fragments too weakly. A star marks what is adsorbed. Each fragment is alone in its cell on a clean face, where a film that grows is crowded and rough. Energies are electronic, with no zero-point energy unless they say so. The slab is Ru80, with its lowest 40 atoms held, in a cell of 1.35 nm² by 22.5 Å, with a dipole correction. Its k-mesh is 2×2 shifted for structures and 3×3 for energies, which are extrapolated from a Gaussian smearing of 0.2 eV. Each energy had a search for lower electronic states. rev-vdW-DF2's also tested for a magnet, and the other methods have spin only where it found one. Wavenumbers are with the slab held still, so by the reduced mass the stretch of a bond to one of its atoms is too low, by up to about half where that atom is much the lighter. Reactants and products are each at their lowest found, and apart, from runs that aren't among those timed here. Atoms count as bonded within 1.22 times the sum of their covalent radii plus 0.1 Å, and hollows of different stacking aren't told apart.", "search": "The learned potential PET-MAD began 18 scans and 40 guesses with the bonds half made, and refined the lowest, which it also tried at 24 other places. Another learned potential climbed from 32 copies of the lowest tops. DFT tried 1 of the lowest paths, and a lower one may exist. Moves between sites and conformers are taken to be faster than the step. One calculator jumped between all these structures, which is the likely cause of any warning on its trajectory's energy.", "known_errors": ["Against 15 barriers of small molecules on Ru, Rh, Ir and NiAl, derived from measurements (three are those of functionals that match molecular beams, one of them RPBE), the mean absolute error was 0.41 eV (46% of the mean size) in rev-vdW-DF2, 0.50 (55%) in r²SCAN+rVV10, 0.35 (39%) in optB88-vdW and 0.16 (18%) in RPBE. On average rev-vdW-DF2 put the 7 from the gas 0.56 eV (77%) too low, the 5 splittings on the surface 0.29 eV (31%) too low and the 3 recombinations 0.28 eV (22%) too high. In rev-vdW-DF2, 29 differences between them of over 0.2 eV (0.87 on average) were 58% off, and 86% had the right sign. So rev-vdW-DF2 missed our pass mark (0.2 eV and 25%, with differences under 50% off and 85% right in sign). RPBE met it. Trends between faces are barely tested. No measured case had a halogen, a precursor or a large ligand, or was on Mo or a silicide.", "A random 162 steps were searched again on PET-MAD alone, about three times as hard and from another seed. In rev-vdW-DF2 its top was over 0.1 eV lower (about 14% of a typical barrier) in 24, and that much higher in 11. Only 10 of the lower ones were converged saddles that lead to the products, and those were at most 0.5 eV lower.", "As a test of the program alone, VASP made r²SCAN+rVV10 single points on the same structures for 1099 steps of smaller fragments without spin. Its barriers differed from our DFT code's by a mean 0.004 eV (0.6% of their mean size), and by at most 0.03."], "outcome": "The top is a saddle that was converged on DFT's forces, with a negative curvature along its mode. DFT relaxations from its two sides gave the structures before and after it. Those could stop at 0.05 eV/Å, so either may be a shelf and no true minimum.", "top_above_the_reactants_eV": {"rev-vdW-DF2": 0.39, "r²SCAN+rVV10": 0.34, "optB88-vdW": 0.47, "RPBE": 0.54, "range": "0.20 eV, 46% of their mean size (0.13 eV without RPBE)"}, "reaction_energy_eV": {"rev-vdW-DF2": -0.23, "r²SCAN+rVV10": -0.33, "optB88-vdW": -0.18, "RPBE": -0.07, "range": "0.26 eV, 128% of their mean size (0.15 eV without RPBE)", "signs": "agree"}, "rates": {"about": "By transition-state theory, at kT/h over the highest in free energy of the top and the two sides, with no tunnelling, diffusion or count of equivalent paths. Where two fragments meet, a constant is per site, and is to be multiplied by both coverages. The adsorbate's atoms vibrate harmonically on a rigid slab, with imaginary modes and those under 50 cm⁻¹ raised to that, which understates the entropy of what is loosely bound.", "°C": [200, 300, 400], "forward": {"rev-vdW-DF2_zero_point_change_to_the_top_eV": -0.13, "rev-vdW-DF2_prefactor_over_the_top_at_300_°C_per_s": "1.7e+12", "log10_rate_constant_per_s": {"rev-vdW-DF2": [9.5, 10.0, 10.3], "r²SCAN+rVV10": [9.9, 10.3, 10.6], "optB88-vdW": [8.6, 9.2, 9.7], "RPBE": [7.8, 8.6, 9.2], "range": [2.1, 1.7, 1.4], "range_without_RPBE": [1.3, 1.1, 0.9]}}, "backward": {"rev-vdW-DF2_zero_point_change_to_the_top_eV": 0.0, "rev-vdW-DF2_prefactor_over_the_top_at_300_°C_per_s": "8.4e+12", "log10_rate_constant_per_s": {"rev-vdW-DF2": [6.3, 7.5, 8.4], "r²SCAN+rVV10": [5.8, 7.0, 7.9], "optB88-vdW": [6.0, 7.2, 8.1], "RPBE": [6.4, 7.6, 8.4], "range": [0.6, 0.6, 0.5], "range_without_RPBE": [0.5, 0.5, 0.5]}}}, "in_rev-vdW-DF2": {"apart": {"CH3CC*": "C to 3 Ru; C to 2 Ru", "CH2CC*": "C to 3 Ru; C to 2 Ru; C to 1 Ru", "H*": "H to 2 Ru"}, "along_the_path": {"before": {"eV_against_the_top_on_the_structures_mesh": -0.4, "parting_C3–H6_Å": 1.1, "bonded": "C to 3 Ru; C to 2 Ru"}, "top": {"eV_against_the_top_on_the_structures_mesh": 0.0, "parting_C3–H6_Å": 1.52, "bonded": "C to 3 Ru; C to 2 Ru; C to 1 Ru; H to 1 Ru"}, "after": {"eV_against_the_top_on_the_structures_mesh": -0.57, "parting_C3–H6_Å": 2.97, "bonded": "C to 3 Ru; C to 2 Ru; C to 1 Ru; H to 3 Ru"}}, "at_the_top": {"bonds_to_the_slab_Å": {"C1–Ru(s)": [2.02, 2.04, 2.08], "C2–Ru(s)": [2.1, 2.16], "C3–Ru(s)": [2.25], "H6–Ru(s)": [1.72]}, "own_bonds_Å": {"C1–C2": 1.43, "C2–C3": 1.46, "C3–H4": 1.09, "C3–H5": 1.1}, "bader_charge_e": -0.8, "bader_charges_e": {"C1": -0.5, "C2": -0.27, "C3": -0.08, "H4": 0.06, "H5": 0.06, "H6": -0.07}, "work_function_eV": {"clean": 4.87, "with_it": 4.64}, "d_band_centre_of_the_bonded_atoms_when_clean_eV": -1.45, "largest_move_of_a_slab_atom_Å": 0.14, "wavenumbers_cm-1": "893i 151 264 323 370 399 418 485 599 898 956 1075 1078 1255 1402 1720 2979 3070", "structure_Å": "C1 0.00 0.00 -0.05; C2 1.15 0.09 0.78; C3 1.55 -0.83 1.84; H4 2.14 -0.43 2.67; H5 0.78 -1.55 2.16; H6 2.51 -1.94 1.44; Ru(s) 0.47 -1.40 -1.51; Ru(s) 0.16 1.41 -1.52; Ru(s) -1.92 -0.24 -0.63; Ru(s) 2.73 -1.12 -0.05; Ru(s) 2.40 1.55 -0.09"}}, "run_times": ["a search for a fragment's poses with the learned potential PET-MAD (86 atoms): 438 s on 16 vCPUs (AMD EPYC).", "a search for a step's saddles with the learned potential PET-MAD (86 atoms): 788 s on 16 vCPUs (AMD EPYC).", "rev-vdW-DF2 search for a saddle and its ends in our DFT code, with the learned potential PET-MAD choosing the steps (86 atoms): 1,988 s on 16 vCPUs (Intel Xeon).", "rev-vdW-DF2 relaxation of a slab in our DFT code (80 atoms): 45 s on 16 vCPUs (AMD EPYC).", "rev-vdW-DF2 single point on a slab in our DFT code, with a search for lower electronic states, 3 runs (80 to 86 atoms): 29 to 1,686 s each on 16 vCPUs (AMD EPYC, Intel Xeon).", "r²SCAN+rVV10 single point on a slab in our DFT code, with a search for lower electronic states, 2 runs (80 to 86 atoms): 156 to 472 s each on 16 vCPUs (AMD EPYC, Intel Xeon).", "optB88-vdW single point on a slab in our DFT code, with a search for lower electronic states, 2 runs (80 to 86 atoms): 54 to 73 s each on 16 vCPUs (AMD EPYC).", "RPBE single point on a slab in our DFT code, with a search for lower electronic states, 2 runs (80 to 86 atoms): 37 to 101 s each on 16 vCPUs (AMD EPYC, Intel Xeon).", "searches for saddles and their ends with a learned potential, and not DFT (86 atoms): 42 s on one shared H100.", "rev-vdW-DF2 force constants of an adsorbate by finite differences in our DFT code (86 atoms): 1,499 s on 16 vCPUs (Intel Xeon)."]}